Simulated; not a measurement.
{"formula": "Na2TlYF8", "space_group": "Pmmm", "property": "relaxed structure and formation energy", "method": {"name": "r²SCAN", "program": "our DFT code", "known_error": "On oxides and halides in our tests, it missed measured formation enthalpies by 0.07 eV per atom and volumes by 1% on average. Its competing phases and elements may have used any of our builds. Put on one zero, their energies agreed within 0.13 meV per atom in nine of ten, but about one magnetic run in fifty ended in another state."}, "notes": ["A learned potential took the relaxation's first steps, and DFT finished it. No distortion of lower symmetry was looked for, except any that an order of spins or orbitals brings, so the crystal may be unstable against one.", "The values with spin–orbit coupling rest on a further run, with no atom moved. All the others leave it out. In our tests on six compounds, our DFT code and VASP differed by 0.01 eV per atom on average in the coupling's effect on the formation energy.", "The hull is built from a list of measured and predicted phases of these elements, in the same method. Most of those were relaxed by a learned potential and then loosely by DFT, which in a few left the potential's cell as it was.", "In our tests the cohesive energies of 22 transition metals missed by 0.4 eV per atom on average, and a compound carries its elements' errors in proportion.", "Without spin–orbit coupling, which lowers free atoms of Tl, Pb, Bi and Po, the cohesive energy is too high.", "A label such as F1 counts that element's sites, in the structure's order.", "The formation energy is relative to bcc Na, hcp Tl, hcp Y (ferromagnetic in r²SCAN, unlike the real metal; the moments lower that metal by about 40 meV per Y atom) and F₂ molecules.", "Our list of phases has no other structure of this formula, so none was compared.", "The gap of a halide in r²SCAN is typically 25 to 35% too narrow, by our tests."], "structure": {"cell": {"a": 3.77, "b": 5.456, "c": 7.575}, "sites": [["Na", "2q", 0, 0, 0.2479], ["Tl", "1f", 0.5, 0.5, 0], ["Y", "1h", 0.5, 0.5, 0.5], ["F", "2m", 0, 0.2648, 0], ["F", "2n", 0, 0.2666, 0.5], ["F", "4v", 0.5, 0.2669, 0.2497]], "relaxed_in": "r²SCAN", "before_relaxation": {"source": "a calculated one from the Alexandria database", "space_group": "Pmmm", "cell": {"a": 3.824, "b": 5.575, "c": 7.686}, "sites": [["Na", "2q", 0, 0, 0.2482], ["Tl", "1f", 0.5, 0.5, 0], ["Y", "1h", 0.5, 0.5, 0.5], ["F", "2m", 0, 0.2654, 0], ["F", "2n", 0, 0.2693, 0.5], ["F", "4v", 0.5, 0.2685, 0.2508]]}}, "values": {"formation_energy_eV_per_atom": -3.184, "energy_above_hull_meV_per_atom": 10, "cohesive_energy_eV_per_atom": 4.47, "band_gap_eV": 3.57, "gap_is_direct": false, "least_direct_gap_eV": 3.78, "density_g_per_cm3": 5.24, "volume_Å3_per_atom": 12.98, "magnetic_order": "none", "formation_energy_with_spin_orbit_eV_per_atom": -3.172, "band_gap_with_spin_orbit_eV": 3.59, "least_direct_gap_with_spin_orbit_eV": 3.77, "dimensions_of_bonding": 3, "is_polar": false, "nearest_neighbours_Å": {"Y–F": 2.27, "Tl–F": 2.28, "Na–F": 2.37}, "neighbours": {"Na": "8 F (2 at 2.37, 4 at 2.38 and 2 at 2.40 Å) [NaF₈ cube]", "Tl": "8 F at 2.28 Å [TlF₈ cube]", "Y": "8 F (4 at 2.27 and 4 at 2.28 Å) [YF₈ cube]", "F1": "2 Tl at 2.28 Å and 2 Na at 2.37 Å", "F2": "2 Y at 2.27 Å and 2 Na at 2.40 Å", "F3": "1 Tl at 2.28 Å, 1 Y at 2.28 Å and 2 Na at 2.38 Å"}, "shortest_distances_of_other_pairs_Å": {"Na–Na": 3.76, "Tl–Tl": 3.77, "Y–Y": 3.77, "Tl–Y": 3.79, "Na–Tl": 3.81, "Na–Y": 3.83}, "lowest_mixture_of_other_formulas": [{"formula": "NaTlF4", "space_group": "P4/mmm", "share_of_atoms": 0.5, "formation_energy_eV_per_atom": -2.377, "structure_is_by_analogy": true}, {"formula": "NaYF4", "space_group": "P3", "share_of_atoms": 0.5, "formation_energy_eV_per_atom": -4.011, "structure_is_from": "the Materials Project"}], "energy_above_that_mixture_meV_per_atom": 10}, "notes_on_the_results": {"notes": ["Through its 8 F, Na shares edges with 4 Na, 4 Tl and 4 Y. Through its 8 F, Tl shares edges with 8 Na, 2 Tl and 2 Y. Through its 8 F, Y shares edges with 8 Na, 2 Tl and 2 Y.", "No moments survive from a start with parallel spins.", "The band gap is indirect, from the zone-boundary point k = (0.5, 0, 0) to Γ. The least direct gap lies at Γ. Here k is in the reciprocal axes of the conventional cell."]}, "run_times": {"relaxation_and_ground_state": ["The learned potential PET-MAD, first guess at the structure, which DFT may not use (12 atoms): 15 s on 4 vCPUs (AMD EPYC).", "Our DFT code, r²SCAN single point, 3 runs (12 atoms): from 4 s (54 k-points) to 8 s (240 k-points) on 4 vCPUs (AMD EPYC), summing to 18 s.", "Our DFT code, r²SCAN relaxation (12 atoms, 60 k-points, 5 steps): 8 s on 4 vCPUs (AMD EPYC).", "Our DFT code, r²SCAN single point with band energies, 2 runs (12 atoms, 60 k-points): 5 s (bands at 8 k-points) and 9 s (bands at 88 k-points) on 4 vCPUs (AMD EPYC).", "Our DFT code, r²SCAN+SOC single point with band energies (12 atoms, 54 k-points, bands at 14 k-points): 7 s on 16 vCPUs (Intel Xeon).", "Together these used 5.5 vCPU-minutes."]}}